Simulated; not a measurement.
{"formula": "Cs2VI6", "space_group": "R-3m", "property": "magnetic ordering temperature, exchange couplings and magnons", "method": {"name": "r²SCAN linear response, with a classical Monte Carlo", "program": "The DFT code and UppASD 6.0.2", "known_error": "For each of ten metals of 3d elements in our tests, it gave too high an ordering temperature, by a factor of up to two, and for SrFeO₃ by four."}, "notes": ["These values belong to the calculated collinear order, which may well not be the real one, and another order would have others.", "The spins are turned slightly, with all the electrons free to relax, and the energy is mapped on E = −Σ J e·e over pairs of unit vectors, so a positive J favours parallel spins.", "The response is on a k-mesh of 108 points, with 192 empty bands and a smearing of 0.1 eV.", "The response leaves out the U with which the crystal was relaxed.", "The model leaves out anisotropy, which can hold a collinear order against a small gain.", "The Curie–Weiss temperature is much rougher than an ordering temperature, and can have the wrong sign where couplings compete.", "A coupling's neighbours are the number of such pairs that an atom of its first site has, on average.", "The values leave out spin–orbit coupling.", "The remaining notes are on the crystal's structure and ground state.", "r²SCAN+U+rVV10 can choose the wrong magnetic order, or give one to a crystal that really has none.", "With a U, an order of the d orbitals can distort a crystal far more than it really does."], "caution": "Some of these results are doubtful; see the notes after them.", "values": {"neel_temperature_K": null, "mean_field_temperature_K": null, "curie_weiss_temperature_K": 58, "model_keeps_the_order": false, "magnon_bandwidth_meV": null, "mean_spins_with_what_they_induce_μB": {"V": 1.14}, "chief_couplings": [{"pair": "V–V", "distance_Å": 8.01, "neighbours": 1, "spins": "parallel", "J_meV": 1.61}, {"pair": "V–V", "distance_Å": 8.01, "neighbours": 5, "spins": "80% opposed", "J_meV": 0.87}, {"pair": "V–V", "distance_Å": 8.04, "neighbours": 1, "spins": "parallel", "J_meV": 3.23}, {"pair": "V–V", "distance_Å": 8.04, "neighbours": 1, "spins": "parallel", "J_meV": 2.32}, {"pair": "V–V", "distance_Å": 8.04, "neighbours": 4, "spins": "opposed", "J_meV": 1.03}, {"pair": "V–V", "distance_Å": 11.35, "neighbours": 2, "spins": "parallel", "J_meV": 0.16}, {"pair": "V–V", "distance_Å": 11.35, "neighbours": 3, "spins": "parallel", "J_meV": 0.12}, {"pair": "V–V", "distance_Å": 11.35, "neighbours": 1, "spins": "parallel", "J_meV": 0.05}]}, "structure": {"cell": {"a": 8.043, "c": 19.563}, "sites": [["Cs", "6c", 0, 0, 0.2493], ["V", "3a", 0, 0, 0], ["I", "18h", 0.163, 0.837, 0.081]], "relaxed_in": "r²SCAN+U+rVV10 (U = 1 eV on V)", "starting_structure": "a calculated one, made by putting other elements into a structure from the Materials Project or the Crystallography Open Database and relaxing it with the learned potential PET-OMat"}, "ground_state": {"method": "r²SCAN+U+rVV10", "program": "dft", "energy_above_hull_meV_per_atom": 51, "magnetic_order": "antiferromagnetic", "kind_of_order_is_decided_in_this_method": false}, "notes_on_the_results": {"notes": ["An oxide or a halide without a gap is often a false metal, whose couplings can be far from the real crystal's.", "In this calculation it is a metal.", "All of one atom's couplings add up to: V +0.91 meV. In such a sum each counts as positive where it favours this order. The model fades them out between 7 and 14 Å, and each sum is of the faded ones, though the chief couplings are given whole. Pairs that the crystal's symmetry relates have different couplings in this order, which no Heisenberg model on a rigid lattice would give. The couplings are therefore averaged, and then add up to: V +0.91 meV. In the model, parallel spins lie 7.1 meV per spin below this order, with the structure held.", "Cooled in UppASD, the model ends in another collinear order, 7.1 meV per spin below this order. That gain is 94.0% of the cooled state's energy. In that state the V–V pairs at 8.01 Å that are opposed in this order have a mean cosine of +1.00, and the V–V pairs at 8.04 Å that are opposed in this order have a mean cosine of +1.00. That is for the averaged couplings. With those that were calculated, a small turn lowers this order's energy markedly, so a canted state or another order may lie lower.", "In a classical Monte Carlo (UppASD) the cooled state orders at 46 K, against 58 K in mean field. Since that state isn't the collinear order that was calculated, neither of its temperatures is given as a value. Couplings from small turns may not hold so far from the calculated order, so they suggest only that turning some spins would lower it. Pairs with the small moments of V carry 74% of the couplings. Such moments change their size as they turn, which the model leaves out, so the temperatures are rough. In a ferrimagnet the Curie–Weiss temperature describes only the susceptibility far above the transition, and says little about the transition itself.", "The remaining notes are on the crystal's structure and ground state.", "The crystal's structure is within 0.1 Å of space group Fm-3m.", "The crystal's relaxation began in space group Fm-3m with 9 atoms in the primitive cell, and didn't keep that symmetry.", "The magnetic order is undecided, since the lowest states are too close to rank with confidence.", "The crystal comes out as a metal with its U, which suits insulators: a U favours moments, and an order of charges or orbitals that would open a gap can be missed."]}, "run_times": {"this_property": ["r²SCAN single point (18 atoms, 24 k-points, spin-polarised, light settings): 39 s on 16 vCPUs (Intel Xeon).", "r²SCAN single point with exchange couplings (18 atoms, 108 k-points, spin-polarised): 18 min on 32 vCPUs (Intel Xeon).", "UppASD, classical Heisenberg Monte Carlo temperature scan with the model's ground state (2 spins and 42 couplings per cell, supercells of some thousands of spins): 28 s on 16 vCPUs (AMD EPYC).", "Together these used 9.8 vCPU-hours."]}}